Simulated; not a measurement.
{"material": "amorphous Sb₅₀Te₅₀", "family": "infrared chalcogenide glasses", "design": {"base": "Te", "second": "Sb", "second_percent": 50, "third": null, "third_percent": 0, "fourth": null, "fourth_percent": 0}, "nominal_atomic_percent": {"Sb": 50.0, "Te": 50.0}, "method": "One cell of this glass, which learned potentials quenched from the melt and DFT then relaxed. One cell's values scatter about the glass's. The melts were cooled under a load, which was chosen to bring six trial glasses near their measured densities. So fast a quench leaves more disorder than a real glass has, and the composition may really crystallise or unmix. VASP then calculated the cells in r²SCAN+rVV10 at one k-point, without spin. A cell counts as relaxed if no force is over 0.15 eV/Å. A learned potential proposes how the ions follow a strain or a field, and directions in which it slides are pinned. That can leave one cell's modulus a fifth too high. The moduli are Voigt's averages, an upper bound. Neighbours are counted within 0.4 Å of the sum of their covalent radii but not across four-membered rings, and their means are over the atoms. The mean bond length averages each kind of bond's median. The formation energy is from the elements' crystals and molecules, whose runs had their own cutoff and k-meshes, with no correction. The electrons' responses are plain r²SCAN's. The spectrum is of independent electrons on a finer mesh, with the empty bands raised by HSE06's shift. Tauc's line is fitted where α is 100,000 to 400,000 per cm. The index is at 1550 nm, from that spectrum alone. The index leaves out the defects' absorption, below the Tauc gap or under 0.25 eV in r²SCAN. A nearly gapless cell's index can be a fifth from the others'.", "check_against_measurements": {"summary": "Against measurements on chalcogenide films and glasses, this method's mean error, and its root-mean-square error in a change, were: density 3% low and 4% (32 cases, and 1 with no value); Young's modulus 14% low and 20% (32 cases); index 7% high and 11% (18 cases); dielectric constant κ 4% high and 24% (8 cases, and 2 with no value); Tauc gap 22% low and 29% (27 cases). Over amorphous materials of all sorts, they were 1% high and 2% for 50 bond lengths, and 1% high and 13% for 53 coordination numbers. Between like materials the Tauc gap did no better than predicting no change. There were too few cases to judge dielectric constant κ. No formation energy or thermal conductivity was compared.", "properties": {"density": {"bar": "met", "least_change_taken_as_resolved": "10%"}, "Young's modulus": {"bar": "missed, with an error in a change of 20%, against a bar of 13% and 44% for predicting no change", "least_change_taken_as_resolved": "22%"}, "refractive index": {"bar": "missed, with an error in a change of 11%, against a bar of 3.5% and 22% for predicting no change", "least_change_taken_as_resolved": "13%"}, "mean bond length": {"bar": "missed, with an error in a change of 2.7% among films, against a bar of 2% and 22% for predicting no change", "least_change_taken_as_resolved": "4%"}, "mean coordination number": {"bar": "missed, with an error in a change of 13% (15% among films), against a bar of 10% and 69% for predicting no change", "least_change_taken_as_resolved": "17%"}}, "failed": {"Tauc gap, between like materials": "an error in a change of 29%, against a bar of 9% and 24% for predicting no change"}}, "atoms_in_the_cell": {"Sb": 50, "Te": 50}, "density_g_per_cm3": 5.844, "youngs_modulus_gpa": 18.073, "mean_coordination": 2.62, "mean_bond_length_angstrom": 2.893, "formation_energy_ev_per_atom": 0.028, "refractive_index": 5.246, "tauc_gap_ev": 0.598, "bulk_modulus_gpa": 15.756, "shear_modulus_gpa": 6.904, "hse06_gap_between_levels_at_gamma_ev": 0.786, "failures": ["It gave no response to a field. The electrons didn't reach self-consistency."], "structure_from_the_learned_potential": {"cubic_cell_side_angstrom": 14.921, "positions_angstrom": {"Sb": [[5.174, 7.154, 12.102], [6.19, 14.433, 8.896], [7.651, 5.131, 12.471], [1.021, 12.536, 3.47], [1.196, 9.985, 0.146], [10.686, 0.221, 6.755], [2.534, 14.07, 7.248], [5.642, 3.093, 2.823], [4.098, 7.843, 6.771], [0.282, 10.739, 10.938], [10.097, 6.908, 14.055], [0.595, 6.535, 7.853], [7.085, 5.399, 8.295], [0.787, 8.375, 3.797], [6.598, 7.321, 1.455], [7.657, 3.436, 14.832], [0.624, 13.798, 13.479], [9.059, 8.367, 10.525], [14.711, 14.798, 9.606], [10.57, 3.701, 4.529], [4.986, 2.076, 5.543], [3.283, 5.244, 10.937], [3.377, 14.859, 4.493], [14.182, 6.984, 0.105], [7.992, 6.308, 5.6], [10.954, 2.543, 11.678], [11.166, 14.479, 3.406], [11.605, 3.671, 1.032], [0.491, 11.113, 7.243], [12.87, 8.798, 9.95], [7.19, 13.945, 3.375], [10.504, 9.101, 8.161], [4.357, 10.853, 10.334], [14.338, 14.475, 1.17], [9.094, 10.842, 0.433], [1.307, 7.336, 11.572], [2.881, 3.871, 2.393], [12.177, 6.154, 5.176], [13.473, 0.902, 7.101], [14.717, 2.853, 12.602], [12.824, 3.223, 8.696], [7.902, 10.925, 11.097], [2.307, 1.443, 0.954], [10.529, 13.972, 9.443], [10.462, 8.239, 3.517], [8.008, 14.433, 12.897], [12.362, 5.175, 13.652], [4.999, 10.756, 1.445], [10.016, 1.77, 14.446], [6.613, 8.176, 8.92]], "Te": [[6.083, 3.214, 10.98], [12.893, 2.199, 4.211], [2.951, 8.311, 1.867], [13.89, 11.423, 13.361], [9.362, 12.342, 4.28], [13.306, 0.166, 12.084], [14.175, 10.698, 2.137], [3.834, 1.192, 8.786], [4.962, 5.59, 14.515], [11.63, 8.679, 0.916], [11.577, 8.988, 12.446], [3.546, 9.385, 12.804], [2.152, 6.329, 5.269], [11.777, 10.345, 4.804], [7.202, 0.407, 6.031], [9.972, 2.941, 7.262], [2.464, 9.027, 8.839], [2.367, 1.652, 12.995], [5.6, 6.091, 4.037], [14.183, 2.402, 0.673], [7.71, 9.051, 6.391], [10.662, 6.331, 7.626], [5.009, 0.541, 1.358], [14.171, 4.471, 6.449], [13.978, 12.963, 5.494], [13.26, 12.085, 9.311], [5.218, 11.877, 4.021], [1.615, 2.204, 4.359], [7.957, 9.648, 2.937], [4.199, 5.205, 8.054], [13.877, 8.631, 6.609], [13.807, 6.141, 10.319], [11.682, 13.666, 0.674], [7.511, 9.047, 13.877], [2.788, 12.392, 0.479], [9.957, 5.038, 10.842], [9.087, 1.32, 2.652], [8.579, 12.147, 8.509], [8.956, 5.675, 1.665], [14.374, 5.822, 2.644], [1.407, 5.368, 13.692], [7.044, 12.833, 0.473], [2.428, 10.531, 5.116], [4.808, 12.322, 7.544], [5.743, 1.703, 13.443], [5.512, 13.483, 11.703], [8.743, 1.119, 10.384], [2.324, 12.831, 10.737], [0.685, 2.84, 9.662], [9.97, 12.265, 12.472]]}}, "structure_relaxed_by_dft": {"cubic_cell_side_angstrom": 15.244, "positions_angstrom": {"Sb": [[5.142, 7.136, 12.305], [6.305, 14.63, 9.06], [7.94, 5.347, 12.907], [1.01, 12.693, 3.785], [1.3, 10.261, 0.274], [11.091, 0.172, 7.01], [2.707, 14.237, 7.338], [5.494, 3.054, 2.904], [4.397, 7.461, 6.283], [0.155, 11.11, 11.277], [10.41, 7.326, 14.295], [0.612, 6.596, 8.0], [7.35, 5.451, 8.49], [0.839, 8.464, 3.898], [6.862, 7.563, 1.166], [7.887, 3.474, 15.12], [0.616, 14.265, 13.796], [9.247, 8.54, 10.815], [15.065, 15.011, 9.8], [10.677, 3.734, 4.757], [4.933, 1.978, 5.59], [2.965, 5.514, 11.271], [3.411, 15.02, 4.538], [14.199, 7.49, 0.269], [8.231, 6.57, 5.857], [11.072, 2.455, 11.85], [11.414, 14.827, 3.349], [11.856, 3.764, 0.886], [0.5, 11.09, 7.512], [13.128, 9.009, 10.114], [7.241, 14.46, 3.42], [10.736, 9.142, 8.452], [4.239, 10.892, 10.47], [14.656, 14.951, 1.141], [9.137, 11.262, 1.133], [1.222, 7.791, 11.727], [2.673, 3.738, 2.553], [12.28, 6.179, 5.457], [13.868, 0.903, 7.364], [15.129, 3.076, 12.682], [13.295, 3.264, 8.896], [8.13, 11.216, 11.167], [2.372, 1.452, 0.773], [10.75, 14.319, 9.764], [10.851, 8.44, 3.554], [8.075, 14.746, 13.101], [12.711, 5.503, 14.01], [5.085, 11.076, 1.508], [10.264, 1.855, 14.605], [6.787, 8.154, 9.374]], "Te": [[6.259, 3.655, 11.284], [13.038, 2.377, 4.303], [2.966, 8.508, 1.964], [14.274, 11.907, 13.761], [9.459, 12.763, 3.971], [13.742, 0.325, 12.298], [14.6, 10.814, 2.309], [3.925, 0.999, 8.936], [5.13, 5.785, 14.77], [11.852, 9.118, 0.872], [12.238, 9.272, 12.772], [3.645, 9.431, 13.036], [2.101, 6.183, 5.26], [12.032, 10.582, 4.818], [7.291, 0.519, 6.097], [10.264, 2.832, 7.496], [2.541, 9.148, 8.946], [2.453, 1.932, 13.171], [5.879, 6.12, 4.235], [14.497, 2.519, 0.495], [7.523, 9.162, 6.786], [10.91, 6.374, 7.941], [5.122, 0.733, 1.168], [14.409, 4.545, 6.564], [14.325, 13.094, 5.808], [13.515, 12.524, 9.594], [5.481, 12.031, 4.09], [1.437, 1.896, 4.344], [8.154, 9.548, 3.226], [4.572, 5.207, 8.017], [14.242, 8.68, 6.796], [14.088, 6.39, 10.443], [12.044, 14.009, 0.674], [7.844, 9.331, 14.401], [2.845, 12.662, 0.696], [10.282, 5.061, 11.289], [9.315, 1.332, 2.65], [8.933, 12.446, 8.655], [9.21, 5.855, 1.471], [14.528, 6.221, 2.727], [1.441, 5.654, 13.718], [7.054, 13.044, 0.515], [2.485, 10.874, 5.466], [4.938, 12.486, 7.737], [5.889, 1.957, 13.595], [5.723, 13.743, 11.828], [8.8, 1.07, 10.666], [2.341, 12.936, 11.057], [0.824, 2.897, 9.789], [10.017, 12.533, 12.736]]}}, "run_times": ["melt and quench on a learned NEP in LAMMPS, and an anneal on PET-MAD-S 1.6, 6 runs (100 atoms): 1,160 to 1,489 s each on 4 vCPUs (AMD EPYC).", "r²SCAN+rVV10 relaxation in VASP, 5 runs (100 atoms): 1,075 to 2,016 s each on 16 vCPUs (AMD EPYC, Intel Xeon).", "a step, with no result, 3 runs: 138 to 17,177 s each on 16 vCPUs (AMD EPYC, Intel Xeon).", "r²SCAN+rVV10 elastic constants in VASP, 5 runs (100 atoms): 1,208 to 2,444 s each on 16 vCPUs (AMD EPYC, Intel Xeon).", "HSE06 levels in VASP, 3 runs (100 atoms): 162 to 246 s each on 16 vCPUs (AMD EPYC, Intel Xeon).", "r²SCAN optical spectrum in VASP, 3 runs (100 atoms): 388 to 1,022 s each on 16 vCPUs (AMD EPYC, Intel Xeon)."]}